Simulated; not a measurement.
{"formula": "Ti2N", "space_group": "I4_1/amd", "property": "vacancy", "of": {"defect": "Ti vacancy", "charge": 0}, "method": {"name": "r²SCAN supercell, relaxed in a fixed cell", "program": "dft", "known_error": "In 25 pure metals the vacancy's energy was 0.3 eV from the measured one on average and up to 1.1 eV off; no alloy or metallic compound was checked, and of magnetic compounds only two oxides, whose O vacancies were 0.3 and 0.9 eV too high."}, "notes": ["It is in a supercell of 72 atoms that repeats every 9.8 Å.", "In the compound the chemical potential of Ti is at most its element's, and wherever it is lower, the vacancy costs less by as much.", "The remaining notes are on the crystal's structure and ground state.", "A real form can lie above another if it is made at high pressure or temperature. DFT can also misrank two forms, as r²SCAN puts rutile above anatase, and hcp Co above bcc."], "caution": "The crystal's structure or ground state is in some doubt; see the notes after the results.", "structure": {"origin_choice": 2, "cell": {"a": 4.128, "c": 8.856}, "sites": [["Ti", "8e", 0, 0.25, 0.1061], ["N", "4a", 0, 0.75, 0.125]], "relaxed_in": "r²SCAN", "starting_structure": "a measured one from the Crystallography Open Database"}, "values": {"formation_energy_with_its_atom_put_in_its_element_eV": 3.76, "the_same_with_no_atom_moved_eV": 4.16, "element_as": "ω-Ti (space group P6/mmm, lower in r²SCAN than its usual form)", "change_of_net_moment_muB": 0.0}, "ground_state": {"method": "r²SCAN", "program": "dft", "energy_above_hull_meV_per_atom": 16, "magnetic_order": "none"}, "notes_on_the_results": {"notes": ["Relaxing moves the nearest atoms: 3 N by 0.04 Å outwards on average.", "A learned potential (PET-OMat) gave DFT its first guess, and found no other low minimum by pushing the atoms around this vacancy.", "The remaining notes are on the crystal's structure and ground state.", "The crystal lies 16 meV per atom above another structure of this formula, a measured one (COD 1100031) in space group P4_2/mnm."]}, "run_times": {"this_property": ["The learned potential PET-OMat, relaxations of a supercell with a vacancy (71 atoms, 1 defect position): 41 s on 16 vCPUs (AMD EPYC).", "r²SCAN relaxation in a fixed cell, 2 runs (3×3×3 k-mesh): 90 s (72 atoms, 4 steps) and 1.9 min (71 atoms, 5 steps) on 16 vCPUs (AMD EPYC).", "r²SCAN single point, 5 runs: from 13 s (6 atoms, 2,160 k-points) to 5.6 min (71 atoms, 180 k-points) on 16 vCPUs (AMD EPYC), summing to 14 min.", "r²SCAN single point (6 atoms, 324 k-points): 6 s on 4 vCPUs (AMD EPYC 9R45).", "Together these used 4.8 vCPU-hours.", "Its runs, timed or not, include those on the perfect crystal, but not any shared ones behind its element's energy."]}}